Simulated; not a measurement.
{"compound": "Ta(iPr-famd)(NMe2)3(N3)", "formula": "C13H33N8Ta", "g_per_mol": 482.4, "ligands_with_charges_guessed_from_their_bond_lengths": {"iPr-famd": "CC(C)N=C[N-]C(C)C, bound by 2 N", "NMe2": "C[N-]C, bound by 1 N", "N3": "[N-]=[N+]=[N-], bound by 1 N"}, "crystal": "The start is a measured structure (at 100 K, Huang et al., 2014, doi:10.1039/c3dt53101e; COD 7029181). As it's used here, it's in P2_12_12_1 and is made of molecules, with 4 C13H33N8Ta in a primitive cell.", "method": "Plane-wave PAW DFT in VASP 6.6.1, at 520 eV, without spin–orbit coupling. rev-vdW-DF2 relaxed the crystal, with its cell and in its starting symmetry unless a mode at Γ proved clearly unstable, and the free molecule. r²SCAN-D4, r²SCAN+rVV10 and, in all but the dearest crystals, PBE0-D4 are single points on those structures. The compound is taken to stay this crystal and to evaporate whole: melting, other crystal forms, the loss of a ligand and decomposition weren't calculated, so a value doesn't show that it can be sublimed. Each molecule is in a cube that keeps it over 9 Å from its images, with a dipole correction. The crystal's k-mesh is 3×1×1 for its energies, in a primitive cell of 7.0×16.6×16.8 Å, and repeats over at least 10.5 Å for its relaxation. PBE0's exact exchange is cut off at 7 Å in both phases. No larger or smaller molecule was tried in the vapour. Its vibrations weren't calculated, so it has no vapour pressure, and the crystal's stability is untested.", "known_errors": ["In a check against measurements, rev-vdW-DF2 met our marks for enthalpies and temperatures, but missed our mark for changes between like compounds. They're mostly halides, carbonyls, cyclopentadienyls and β-diketonates, with no amide or alkoxide. Some vibrations, single points and gases' shapes were redone after its first scores.", "On 69 measured crystals the enthalpy's mean error was 13% in rev-vdW-DF2, 13% in r²SCAN-D4, 19% in r²SCAN+rVV10 and 11% in PBE0-D4, with biases of +8%, +3%, +17% and +3%. Part of that is the measurements', as two of one compound differ by 13% on average, in the 39 that have several. In rev-vdW-DF2 the change between 92 like pairs was off by 14 kJ/mol (81% of its mean size), with the right sign in 40 of the 53 changes of 10 kJ/mol or more.", "On 29, the kelvins at which a measured pressure is reached were off by 8%, 12%, 8% and 12%, in that order of methods, and the pressures by a mean 1.0, 1.6, 1.0 and 1.7 powers of ten. For the 16 metal-organics, hypothetical packings included, log10 of the calculated pressure over the measured one averaged +1.2, +1.9, +0.1 and +2.4, and 9 M(acac)3's entropies of sublimation were 12 to 20% too high, which r²SCAN+rVV10's high enthalpies offset.", "Hypothetical packings were off by 24% in 25 enthalpies and 15% in 6 temperatures, in rev-vdW-DF2. The worst temperature, ZrBr4's, was off by -44%.", "A second DFT program, our DFT code, repeated 44 early crystals' static energies on the same structures. It differed by a mean 1.5% in r²SCAN+rVV10, but was always lower in rev-vdW-DF2: by 4 to 7% for compounds with carbon, and by up to 18% for halides.", "In small crystals, 680 eV (six tested) or finer grids (five) moved the static energies by 0.6% at most. Another 3 Å on the least vacuum and the mesh's least repeat (eleven) moved them by up to 0.3%, or 2% in SbI3. A larger cell for the vibrations moved six crystals' entropies by up to 1.6%, and their lowest optical modes by up to 7%, but in 39 whose first cell had forces of over 0.04 eV/Å it moved the entropy by up to 6%, and in 17 of those a low mode by 10 to 58%. ", "For a random 30 early molecules of over 35 atoms, a longer search of the gas's shapes, from another seed, gained at most 0.6 kJ/mol (0.3% of the static energy). "], "spin": {"net_unpaired_electrons": "0", "about": "No other spin of the crystal's own molecule was calculated."}, "sublimation": [{"change": "Ta(iPr-famd)(NMe2)3(N3), crystal → Ta(iPr-famd)(NMe2)3(N3), gas", "static_energy_kJ_per_mol": {"rev-vdW-DF2": 127.6, "r²SCAN-D4": 113.8, "r²SCAN+rVV10": 134.5, "PBE0-D4": 105.8, "range": "28.7 kJ/mol, 24% of their mean size"}, "enthalpy_at_298_K_kJ_per_mol_guessed_as_2RT_less": {"rev-vdW-DF2": 122.7, "r²SCAN-D4": 108.8, "r²SCAN+rVV10": 129.5, "PBE0-D4": 100.8, "range": "28.7 kJ/mol, 25% of their mean size"}}], "parts_of_the_first_static_energy_kJ_per_mol": {"parting_the_rigid_molecules_in_rev-vdW-DF2": 133.5, "their_relaxing_in_the_gas_in_rev-vdW-DF2": -5.9, "the_D4_term_of_r²SCAN-D4": 71.5, "the_D4_term_of_PBE0-D4": 112.2}, "in_rev-vdW-DF2": {"mean_bonds_Å": {"measured": {"Ta–N": 2.093}, "relaxed_crystal": {"Ta–N": 2.106}, "gas": {"Ta–N": 2.104}}, "crystal": {"density_g_per_cm3": 1.647, "short_contacts_between_molecules_Å": {"C···H": 2.72, "N···H": 2.63, "C···C": 3.35}, "space_group": "P2_12_12_1", "hall_symbol": "P 2ac 2ab", "cell_Å_and_degrees": [6.998, 16.593, 16.751, 90.0, 90.0, 90.0], "fractional_sites": "Ta 0.8028 0.2351 0.7130; N 0.1224 0.2487 0.9244; N 0.0893 0.2440 0.8564; N 0.0586 0.2393 0.7859; N 0.8933 0.1330 0.6604; N 0.8886 0.3318 0.6500; N 0.5482 0.2312 0.6577; N 0.6789 0.1732 0.8181; N 0.6782 0.3059 0.8126; C 0.8659 0.1135 0.5764; C 0.9882 0.0671 0.7015; C 0.8632 0.3417 0.5644; C 0.9802 0.4023 0.6842; C 0.4306 0.1586 0.6560; C 0.4294 0.3015 0.6415; C 0.4393 0.0781 0.8738; C 0.7784 0.0809 0.9266; C 0.4270 0.4052 0.8477; C 0.7467 0.4067 0.9183; C 0.6499 0.0935 0.8535; C 0.6416 0.3882 0.8401; C 0.6326 0.2413 0.8556; H 0.7936 0.0545 0.5691; H 0.0051 0.1094 0.5450; H 0.7788 0.1598 0.5468; H 0.8997 0.0118 0.6996; H 0.1262 0.0522 0.6725; H 0.0166 0.0829 0.7641; H 0.7904 0.3996 0.5503; H 0.7774 0.2924 0.5392; H 0.0033 0.3429 0.5334; H 0.0093 0.3929 0.7480; H 0.8893 0.4566 0.6771; H 0.1177 0.4154 0.6539; H 0.3559 0.1525 0.5979; H 0.3193 0.1620 0.7027; H 0.5183 0.1046 0.6663; H 0.3630 0.2969 0.5815; H 0.5142 0.3573 0.6445; H 0.3117 0.3051 0.6854; H 0.3490 0.0848 0.8203; H 0.3877 0.1206 0.9194; H 0.4211 0.0164 0.8974; H 0.9300 0.0908 0.9117; H 0.7626 0.0191 0.9500; H 0.7395 0.1236 0.9744; H 0.3532 0.3934 0.7909; H 0.4037 0.4687 0.8644; H 0.3617 0.3670 0.8941; H 0.9018 0.3968 0.9122; H 0.6943 0.3675 0.9667; H 0.7225 0.4699 0.9363; H 0.6922 0.0497 0.8070; H 0.6984 0.4282 0.7930; H 0.5650 0.2438 0.9150"}, "gas": {"Ta(iPr-famd)(NMe2)3(N3)": {"search": "The learned potential OrbMol-v2 relaxed 112 shaken starts, with any groups turned, and no other isomer tried. DFT relaxed the shape that it has in the crystal's start, and the potential's lowest. The first ended lower, by 1.7 kJ/mol.", "ligand_atoms_at_bonding_distance": "Ta has 6 N", "dipole_D": 4.46, "structure_Å": "Ta 0.567 0.158 -0.011; N -0.860 -3.757 0.233; N -0.114 -2.869 0.177; N 0.671 -1.955 0.119; N 1.702 0.168 -1.671; N 1.709 0.371 1.631; N 0.197 2.143 -0.132; N -1.346 -0.240 -1.088; N -1.341 -0.104 1.115; C 2.683 1.191 -2.005; C 1.667 -0.865 -2.698; C 2.692 1.428 1.832; C 1.679 -0.528 2.777; C -0.147 2.828 -1.370; C -0.141 2.975 1.013; C -3.140 0.420 -2.678; C -2.216 -1.939 -2.669; C -3.128 0.746 2.620; C -2.204 -1.596 2.896; C -1.908 -0.457 -2.420; C -1.897 -0.156 2.466; C -2.065 -0.324 0.024; H 2.486 1.626 -3.006; H 3.704 0.762 -2.030; H 2.668 2.005 -1.268; H 1.378 -0.442 -3.682; H 2.666 -1.328 -2.820; H 0.958 -1.658 -2.430; H 2.498 1.982 2.773; H 2.673 2.145 1.001; H 3.713 1.004 1.905; H 0.969 -1.347 2.611; H 1.394 0.013 3.702; H 2.679 -0.972 2.950; H 0.393 3.793 -1.452; H -1.231 3.057 -1.407; H 0.101 2.207 -2.241; H 0.399 3.943 0.974; H 0.111 2.465 1.953; H -1.226 3.207 1.027; H -2.913 1.480 -2.489; H -3.983 0.127 -2.032; H -3.472 0.315 -3.723; H -1.327 -2.564 -2.502; H -2.565 -2.096 -3.702; H -3.002 -2.293 -1.982; H -2.902 1.775 2.301; H -3.456 0.771 3.671; H -3.974 0.377 2.019; H -1.315 -2.237 2.803; H -2.992 -2.031 2.261; H -2.548 -1.625 3.942; H -1.120 -0.146 -3.129; H -1.107 0.239 3.128; H -3.146 -0.544 0.040"}}}, "run_times": ["r²SCAN single point on a molecule, to choose its spin, in VASP (55 atoms): 66 s on 16 vCPUs (AMD EPYC).", "rev-vdW-DF2 relaxation of a crystal and its cell in VASP (220 atoms): 1,391 s on 32 vCPUs (AMD EPYC).", "single points on a crystal, up to r²SCAN+rVV10, in VASP (220 atoms): 1,001 s on 32 vCPUs (AMD EPYC).", "single points on a crystal, up to PBE0, in VASP (220 atoms): 4,422 s on 32 vCPUs (AMD EPYC).", "rev-vdW-DF2 single point on a molecule in its crystal's shape, in VASP (55 atoms): 246 s on 16 vCPUs (AMD EPYC).", "a search of a molecule's shapes, with the learned potential OrbMol-v2 (55 atoms): 878 s on 8 vCPUs (AMD EPYC).", "rev-vdW-DF2 relaxation of a molecule in VASP, 2 runs (55 atoms): 907 to 1,413 s each on 16 vCPUs (AMD EPYC).", "single points on a molecule, up to r²SCAN+rVV10, in VASP (55 atoms): 531 s on 16 vCPUs (AMD EPYC).", "single points on a molecule, up to PBE0, in VASP (55 atoms): 358 s on 16 vCPUs (AMD EPYC)."]}